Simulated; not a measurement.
{"formula": "Ba2LaBiO6", "space_group": "I4/m", "property": "phonon spectrum", "method": {"name": "harmonic phonons by finite displacements in r²SCAN", "program": "Our DFT code for the forces and phonopy 4.13 for the interpolation, with our own scripts for the force constants and sums", "known_error": "In our tests of r²SCAN, 11 of 136 crystals with a measured structure had an imaginary mode, and in 7 crystals whose lowest mode was at 20i to 73i cm⁻¹, VASP's lay within 9 cm⁻¹ of it."}, "notes": ["The force constants are from frozen waves at 4 distinct wavevectors, on a superlattice that is at least 12 Å across.", "The LO–TO splitting is from Born charges and ε∞ found by perturbation theory in our DFT code with r²SCAN.", "The zone's boundary is listed only where a wave doubles the cell.", "The dispersion's lines are in the reciprocal axes of the conventional cell, and run from Γ up to the wave that doubles the primitive cell. A point with * is interpolated, which is least sure for the lowest branches, and can make a real mode imaginary. At ζ = 0 the longitudinal modes have their shift for that direction.", "A negative frequency is an imaginary one.", "Wavevectors q are in the reciprocal axes of the conventional cell.", "The vibrations are calculated without spin–orbit coupling, which can shift them with such heavy atoms.", "The remaining notes are on the crystal's structure and ground state.", "The gap in r²SCAN is typically 20 to 30% too narrow, by our tests."], "caution": "Some of these results are doubtful; see the notes after them.", "structure": {"cell": {"a": 6.188, "c": 8.9}, "sites": [["Ba", "4d", 0, 0.5, 0.25], ["La", "2a", 0, 0, 0], ["Bi", "2b", 0, 0, 0.5], ["O", "4e", 0, 0, 0.2633], ["O", "8h", 0.2104, 0.3202, 0]], "relaxed_in": "r²SCAN", "starting_structure": "a calculated one from the Open Quantum Materials Database"}, "values": {"has_imaginary_modes": true, "most_imaginary_frequency_cm-1": -62, "most_imaginary_at": "Γ", "highest_frequency_cm-1": 659, "optical_frequencies_at_gamma_cm-1": [-62, -62, 85, 85, 96, 96, 97, 108, 162, 162, 181, 193, 193, 197, 230, 251, 251, 253, 315, 315, 329, 480, 493, 506, 506, 528, 655], "frequencies_at_zone_boundary_cm-1": {"q = (1/2, 1/2, 0)": [-28, 60, 66, 73, 75, 81, 92, 94, 102, 104, 147, 163, 170, 172, 173, 206, 219, 233, 275, 284, 289, 295, 364, 369, 489, 500, 504, 526, 611, 655], "q = (1/2, 0, 1/2)": [45, 50, 64, 71, 74, 77, 97, 107, 108, 115, 141, 145, 163, 170, 181, 193, 214, 239, 265, 278, 292, 303, 359, 361, 457, 471, 517, 526, 630, 649], "q = (0, 0, 1)": [46, 46, 61, 61, 71, 84, 84, 108, 120, 141, 141, 157, 157, 168, 170, 220, 220, 224, 274, 274, 277, 277, 365, 381, 484, 504, 504, 522, 627, 651]}, "dispersion_cm-1": {"(ζ, 0, 0)": {"ζ = 0": [-62, -62, 0, 0, 0, 85, 96, 96, 97, 108, 110, 162, 181, 182, 193, 197, 204, 230, 251, 253, 315, 315, 329, 342, 480, 493, 506, 528, 609, 655], "ζ = 1/2*": [44, 50, 60, 69, 73, 84, 96, 108, 109, 115, 118, 146, 154, 182, 184, 211, 224, 230, 263, 266, 298, 306, 355, 359, 457, 484, 517, 521, 620, 653], "ζ = 1": [46, 46, 61, 61, 71, 84, 84, 108, 120, 141, 141, 157, 157, 168, 170, 220, 220, 224, 274, 274, 277, 277, 365, 381, 484, 504, 504, 522, 627, 651]}, "(ζ, ζ, 0)": {"ζ = 0": [-62, -62, 0, 0, 0, 85, 96, 96, 97, 108, 110, 162, 181, 182, 193, 197, 204, 230, 251, 253, 315, 315, 329, 342, 480, 493, 506, 528, 609, 655], "ζ = 1/4*": [-52, 44, 49, 74, 79, 84, 86, 91, 103, 107, 120, 148, 167, 182, 183, 200, 220, 223, 259, 266, 305, 318, 342, 354, 480, 487, 504, 525, 613, 655], "ζ = 1/2": [-28, 60, 66, 73, 75, 81, 92, 94, 102, 104, 147, 163, 170, 172, 173, 206, 219, 233, 275, 284, 289, 295, 364, 369, 489, 500, 504, 526, 611, 655]}, "(0, 0, ζ)": {"ζ = 0": [-62, -62, 0, 0, 0, 85, 85, 96, 96, 97, 124, 162, 162, 193, 193, 197, 205, 230, 251, 251, 315, 315, 329, 357, 480, 493, 506, 506, 633, 655], "ζ = 1/2*": [18, 18, 60, 60, 83, 83, 86, 91, 96, 96, 144, 164, 164, 165, 182, 207, 207, 224, 255, 255, 305, 305, 350, 369, 482, 505, 505, 507, 625, 659], "ζ = 1": [46, 46, 61, 61, 71, 84, 84, 108, 120, 141, 141, 157, 157, 168, 170, 220, 220, 224, 274, 274, 277, 277, 365, 381, 484, 504, 504, 522, 627, 651]}}, "density_of_states": {"bin_width_cm-1": 40, "percent_of_modes": [1, 15, 15, 7, 11, 9, 6, 7, 3, 4, 0, 3, 7, 3, 0, 3, 3], "percent_imaginary": 0.9}, "mean_frequency_cm-1": null, "zero_point_energy_meV_per_atom": null, "vibrational_entropy_J_per_K_mol_atoms": null, "isochoric_heat_capacity_J_per_K_mol_atoms": null}, "ground_state": {"method": "r²SCAN", "program": "our DFT code", "energy_above_hull_meV_per_atom": 0, "magnetic_order": "none"}, "notes_on_the_results": {"notes": ["There are imaginary modes at 2 of the 4 wavevectors that were calculated. The lowest calculated mode is 62i cm⁻¹ at Γ. It has 88% of its kinetic energy on O and 12% on Ba. O moves furthest. So the crystal would distort at 0 K, unless zero-point motion prevents it. Heat can make such a structure stable, which harmonic phonons can't show.", "The optical frequencies at Γ are without the shift of the longitudinal modes, which takes none above the highest.", "The sums over the modes don't count as values, since they need every mode to be real. With every imaginary mode, which is 0.9% of all, taken as a real one of the same size, the sums over the zone give a mean frequency of 245 cm⁻¹, a zero-point energy of 45.6 meV per atom, and at 298 K an entropy of 29.7 and a heat capacity of 21.5 J/(K·mol of atoms). The lowest gap in the spectrum runs from 240 to 251 cm⁻¹."]}, "run_times": {"this_property": ["Our DFT code, r²SCAN single point, 13 runs (10 atoms, 128 k-points): 12 to 34 s each on 4 vCPUs (Intel Xeon), summing to 5.4 min.", "Our DFT code, r²SCAN single point, 34 runs (20 atoms, 64 k-points): 8 to 28 s each on 16 vCPUs, summing to 8.7 min.", "Our DFT code, r²SCAN DFPT permittivity and Born charges with their ground state (10 atoms, 108 k-points, further k-points of its own for the field's response): 9 s on 16 vCPUs (AMD EPYC).", "phonopy, phonon spectrum and thermal properties from given force constants (10 atoms): 4 s on 4 vCPUs (Intel Xeon).", "phonopy, phonon density of states from given force constants (10 atoms): 2 s on 4 vCPUs (Intel Xeon).", "phonopy, phonon dispersion from given force constants (10 atoms): 1 s on 4 vCPUs (Intel Xeon).", "Together these used 2.7 vCPU-hours."]}}